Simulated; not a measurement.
{"formula": "Cu3Ta7O19", "space_group": "P6_3/m", "property": "dielectric response", "method": {"name": "r²SCAN perturbation theory, at 0 K", "program": "dft", "known_error": "In our tests against measurements, in r²SCAN, electronic permittivities over 5, in transition metals' compounds, were typically 16% too high (12 crystals), and static ones over 40 were from 6 to 130% too high, the largest worst (8, mostly measured at room temperature)."}, "notes": ["In our tests on crystals that have gaps under 1.5 eV and no Pb or Bi, the electronic permittivity was up to 40% off.", "Our six compounds of Cu had electronic permittivities 15 to 38% too high.", "The indices and the reflectance, at normal incidence, hold well below the gap and above the vibrations, and the polarisability is by Clausius and Mossotti's relation. A single permittivity is a mean over directions, and the single index and the reflectance follow from the mean electronic permittivity. The principal indices are listed lowest first, and the birefringence is their spread.", "Tensors have x along a and y in the plane of a and b, and a Born tensor is that of the atom at its site's listed position, with a row for each direction of the field. An element's sites are numbered in the structure's order.", "The listed frequencies are harmonic, at Γ and transverse, with each degenerate set given once. Stability away from Γ wasn't calculated.", "The values leave out spin–orbit coupling.", "The remaining notes are on the crystal's structure and ground state.", "r²SCAN binds monovalent Cu in oxides too weakly against divalent Cu and the metal, by about 0.1 eV for each Cu atom in our test against measurement. So it makes Cu₂O unstable against CuO and Cu, though the real one is stable.", "r²SCAN puts Cu's and Ag's filled d levels too high, so such a compound's gap is typically 0.8 to 1.5 eV too narrow, and can close."], "caution": "Some of these results are doubtful; see the notes after them.", "values": {"static_permittivity": 56.7, "electronic_permittivity": 6.07, "ionic_permittivity": 50.6, "refractive_index": 2.46, "principal_refractive_indices": [2.438, 2.438, 2.516], "birefringence": 0.078, "reflectance_below_the_gap": 0.179, "electronic_polarisability_Å3_per_formula_unit": 50.9, "static_permittivity_tensor": [[34.4, 0, 0], [0, 34.4, 0], [0, 0, 101]], "electronic_permittivity_tensor": [[5.94, 0, 0], [0, 5.94, 0], [0, 0, 6.33]], "born_charges_e": [{"site": "Cu", "mean": 0.8, "tensor": [[0.99, -0.13, -0.02], [-0.07, 0.58, -0.11], [0.04, -0.14, 0.83]]}, {"site": "Ta1", "mean": 7.93, "tensor": [[8.0, -0.35, 0], [0.35, 8.0, 0], [0, 0, 7.8]]}, {"site": "Ta2", "mean": 7.59, "tensor": [[6.67, -0.06, -0.4], [-0.1, 7.73, 0.35], [0.36, 0.46, 8.39]]}, {"site": "O1", "mean": -2.9, "tensor": [[-3.62, 0.32, 0], [-0.32, -3.62, 0], [0, 0, -1.47]]}, {"site": "O2", "mean": -2.89, "tensor": [[-3.61, -0.24, 0], [0.24, -3.61, 0], [0, 0, -1.45]]}, {"site": "O3", "mean": -3.19, "tensor": [[-1.16, 0.01, 0], [-0.02, -1.25, 0], [0, 0, -7.17]]}, {"site": "O4", "mean": -2.84, "tensor": [[-1.73, 0.52, 0.65], [0.36, -2.58, -0.95], [0.58, -1.18, -4.2]]}, {"site": "O5", "mean": -2.95, "tensor": [[-4.39, 1.28, -0.09], [1.4, -3.12, -0.06], [0.06, -0.05, -1.34]]}], "infrared_active_frequencies_cm-1": [13, 65, 79, 79, 108, 113, 147, 154, 165, 187, 202, 223, 232, 242, 258, 268, 297, 300, 309, 344, 356, 460, 483, 497, 516, 577, 579, 620, 685, 877, 921], "permittivity_that_each_adds": [2.74, 1.02, 18.3, 0.55, 1.62, 0.88, 0.54, 3.5, 3.61, 0.02, 0.01, 0.6, 3.97, 5.0, 0.7, 2.56, 0.05, 0.29, 0.36, 0.02, 0.37, 0.0, 2.12, 1.0, 0.33, 0.01, 0.05, 0.02, 0.12, 0.05, 0.2], "other_optical_frequencies_cm-1": [14, 38, 44, 49, 55, 68, 98, 98, 98, 114, 116, 120, 131, 147, 151, 152, 154, 163, 165, 165, 174, 184, 188, 189, 197, 201, 213, 225, 230, 236, 237, 239, 245, 257, 260, 284, 285, 291, 296, 299, 302, 307, 312, 312, 332, 341, 345, 352, 397, 400, 402, 422, 423, 460, 468, 468, 470, 471, 483, 492, 508, 519, 536, 560, 568, 577, 595, 597, 621, 621, 626, 659, 660, 685, 692, 706, 707, 774, 775, 877, 917, 917, 997], "highest_polar_longitudinal_frequency_cm-1": 997}, "structure": {"cell": {"a": 6.229, "c": 20.213}, "sites": [["Cu", "6g", 0.5, 0, 0], ["Ta", "2b", 0, 0, 0], ["Ta", "12i", 0.0295, 0.3354, 0.1566], ["O", "4e", 0, 0, 0.1623], ["O", "4f", "1/3", "2/3", 0.1376], ["O", "6h", 0.0749, 0.362, 0.25], ["O", "12i", 0.029, 0.2773, 0.0563], ["O", "12i", 0.0855, 0.4196, 0.6543]], "relaxed_in": "r²SCAN", "starting_structure": "a calculated one from the Materials Project"}, "ground_state": {"method": "r²SCAN", "program": "dft", "energy_above_hull_meV_per_atom": 20, "magnetic_order": "none"}, "notes_on_the_results": {"notes": ["Of the 50.6 that the ions add to the mean permittivity, 18.3 comes from the vibration at 79 cm⁻¹ (kinetic energy 45% Ta, 35% Cu and 20% O) and 5.00 from that at 242 cm⁻¹ (64% O, 26% Ta and 11% Cu). The lowest vibration that adds 0.1 or more is at 13 cm⁻¹ (98% Cu), and adds 2.74. The polar vibrations' mean frequency, weighted by what each adds and taken over inverse squares, is 51 cm⁻¹.", "The lowest optical vibration's kinetic energy is 98% Cu, and the highest one's 96% O.", "The lowest frequency is too near zero to tell whether the crystal would distort, since for such a vibration a real one under 20 cm⁻¹ can't be told from an imaginary one.", "The structure's symmetry forbids piezoelectricity."]}, "run_times": {"this_property": ["r²SCAN DFPT Γ-point phonons, permittivity and Born charges with their ground state (58 atoms, 50 k-points, further k-points of its own for the field's response): 13 min on 16 vCPUs (AMD EPYC).", "r²SCAN DFPT Γ-point phonons with their ground state (58 atoms, 147 k-points): 24 min on 16 vCPUs (AMD EPYC).", "Together these used 10 vCPU-hours."]}}